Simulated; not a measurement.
{"formula": "Sr3Te2S", "space_group": "I4/mmm", "property": "point defect", "of": {"defect": "interstitial Sr"}, "method": {"name": "HSE06 supercell at one k-point, with the atoms held where r²SCAN+rVV10 left them after a search in PBEsol, and corrected for its size", "program": "VASP 6.6.1, with our DFT code for the band gap and the permittivities, and pydefect 0.10.1 for the correction"}, "notes": ["Charges from +2 to −2 were calculated, in a supercell of 54 atoms whose images lie 13.7 Å apart. There, at one mean-value k-point, away from Γ, VASP relaxed twelve defect structures with PBEsol, and then, with r²SCAN+rVV10, the best at each charge that the defect held. A relaxation stops, often at its first step in the second functional, once it is predicted to gain under 4 meV more in the first or 8 meV in the second, and that gain is counted. One that runs out of steps may have up to 50 meV left. The size correction (after Kumagai and Oba) uses a static permittivity of 10.3 to 15.3 by axis.", "Only its likeliest places were calculated, so a lower one may have been missed. Only the nearest neighbours are listed, so longer bonds may be left out.", "The remaining notes are on the crystal's structure and ground state.", "The gap in r²SCAN+rVV10 is typically 20 to 30% too narrow, by our tests.", "With spin–orbit coupling a gap in r²SCAN+rVV10 is usually too narrow, so it needn't be nearer the real one than the gap without."], "caution": "Some of these results are doubtful; see the notes after them.", "structure": {"cell": {"a": 4.589, "c": 19.305}, "sites": [["Sr", "2a", 0, 0, 0], ["Sr", "4e", 0, 0, 0.3433], ["Te", "4e", 0, 0, 0.168], ["S", "2b", 0, 0, 0.5]], "relaxed_in": "r²SCAN+rVV10", "starting_structure": "a calculated one from the Alexandria database"}, "values": {"host_band_gap_eV": 2.5, "stable_charges": [2, 1, 0], "further_charges_may_be_stable": true, "transition_levels": [{"charges": "+2/+1", "above_valence_band_eV": 2.12, "below_conduction_band_eV": 0.39}, {"charges": "+1/0", "above_valence_band_eV": null, "below_conduction_band_eV": null}]}, "ground_state": {"method": "r²SCAN+rVV10", "program": "our DFT code", "energy_above_hull_meV_per_atom": 64, "magnetic_order": "none"}, "notes_on_the_results": {"notes": ["VASP then ran HSE06 on three of the defect's structures and on the perfect cell, with the atoms held. Those are the states that were stable in r²SCAN or might become so, and the hybrid hasn't tested any other charge. The valence-band top is the perfect cell's highest level, moved by r²SCAN's step from its k-point to the true top, and the gap of 2.5 eV is HSE06's by our DFT code. These values leave out spin–orbit coupling, which narrows the ground state's gap by 0.26 eV.", "As the Fermi level rises through the gap, the defect's charge goes from +2 to +1, then 0. (+2/+1) lies 2.12 eV above the valence-band top and 0.39 eV below the conduction-band bottom. (+1/0) isn't settled: at a charge of 0, a further electron may well be held like the one before it, but this method can't show by how much. It isn't known whether the defect can turn negative.", "Counting from the valence-band top, the study from r²SCAN+rVV10's energies, in the same gap, has (+2/+1) at 1.86 eV; (+1/0) not settled. That study's energy at a charge of +1 isn't plain r²SCAN's, whose self-interaction tends to spread a carrier. The trapped electron's energy is taken from its orbital, as calculated in the same structure without that carrier. Not all of that study's levels are settled.", "At a charge of +2, it has 2 S at 2.80 Å, 2 Sr at 3.34 to 3.36 Å and 2 Te at 3.49 Å, and one Sr atom has moved 1.3 Å away from it. At a charge of +1, with one unpaired electron and 82% of the atoms' spin on three Sr, it has 2 S at 2.82 Å, 2 Sr at 3.32 to 3.35 Å and 2 Te at 3.62 Å, and 2 Sr atoms have moved 0.9 to 1.2 Å away from it.", "With self-interaction taken out, the study in r²SCAN traps an electron 0.64 eV from the conduction-band bottom, at a charge of +1. Methods can differ by half an eV or more on such a carrier, even on one structure.", "HSE06 often makes so wide a gap too narrow, by a few tenths of an eV or, in the widest, by over 2 eV, so levels may lie further from one edge or both than is given, and one just inside the true gap may be missed."], "on_the_method": {"known_error": "This sort of defect wasn't checked systematically, but donors' levels deeper than 0.1 eV were 0.3 eV from measured ones on average, and anion vacancies' 0.5 eV."}}, "run_times": {"this_property": ["Our DFT code, r²SCAN single point, 2 runs (6 atoms): 5 s (75 k-points) and 7 s (243 k-points) on 4 vCPUs (AMD EPYC).", "Our DFT code, r²SCAN single point with band energies, 4 runs (6 atoms): from 5 s (75 k-points, bands at 6 k-points) to 10 s (75 k-points, bands at 50 k-points) on 4 vCPUs, summing to 30 s.", "Our DFT code, HSE06 single point with band energies (6 atoms, 75 k-points, bands at 3 k-points): 66 s on 16 vCPUs (Intel Xeon).", "Our DFT code, r²SCAN DFPT Γ-point phonons, permittivity and Born charges with their ground state (6 atoms, 72 k-points, further k-points of its own for the field's response): 26 s on 16 vCPUs (Intel Xeon).", "pydefect, finite-size charge corrections, 20 runs: 2 to 3 s each on 4 vCPUs (AMD EPYC), summing to 51 s.", "Its runs, timed or not, include those on the perfect crystal, and the semilocal search for the defect's structures."]}}